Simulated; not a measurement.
{"formula": "NbFeP2", "space_group": "Pnma", "property": "Bader charges", "method": {"name": "r²SCAN, with Bader's analysis of the density", "program": "our DFT code", "known_error": "In our tests on over 100 crystals, our DFT code's and VASP's mean charges of an element differed by 0.01 e in the median, and by about 0.3 e at most, in perchlorates, where our DFT code's match a calculation with all the electrons."}, "notes": ["Sites are numbered by element in the order of the structure's list, and are given only where an element's atoms differ by 0.05 e or more.", "A Bader charge is not an oxidation state: in a salt it's usually smaller, and in an alloy it also counts how the atoms share the space.", "Our own script averages the atoms' charges, and gives any maximum of the density on a bond between two like atoms of a non-metal or metalloid to those atoms.", "Electrons between the atoms, as in an electride, count as an atom's unless the density has a maximum there.", "The remaining notes are on the crystal's structure and ground state.", "r²SCAN puts the magnetic metals Cr, Fe and Co too low in energy beside many of their compounds, so one that has been made can seem unstable, most of all where that element is among its competing phases.", "r²SCAN can give a metal moments that are too large, or that the real one lacks, and can choose the wrong order."], "values": {"mean_charges_e": {"Nb": 1.35, "Fe": 0.41, "P": -0.88}, "charges_of_unlike_sites_e": {"P1": -0.98, "P2": -0.79}, "mean_basin_volumes_Å3": {"Nb": 12.7, "Fe": 10.4, "P": 16.4}}, "structure": {"cell": {"a": 5.497, "b": 3.3, "c": 12.308}, "sites": [["Nb", "4c", 0.0109, 0.25, 0.1701], ["Fe", "4c", 0.0122, 0.25, 0.4176], ["P", "4c", 0.1448, 0.25, 0.6918], ["P", "4c", 0.1981, 0.25, 0.9622]], "relaxed_in": "r²SCAN", "starting_structure": "a calculated one from the Alexandria database"}, "ground_state": {"method": "r²SCAN", "program": "our DFT code", "energy_above_hull_meV_per_atom": 80, "magnetic_order": "ferromagnetic"}, "run_times": {"this_property": ["Our DFT code, r²SCAN single point with Bader charges (16 atoms, 384 k-points, spin-polarised): 51 s on 16 vCPUs (AMD EPYC)."]}}